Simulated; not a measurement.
{"formula": "RuSb", "space_group": "Pnma", "property": "orbital make-up of the electronic states", "method": {"name": "r²SCAN, with Löwdin's projections of the states", "program": "our DFT code", "known_error": "In our tests on 61 crystals, our DFT code and VASP agreed within 0.05 eV on a centre and 1 point on a share nine times in ten, but another choice of orbitals often changes a share by 10 to 60% of itself, and typically moves a centre by 0.1 eV, or by 0.3 for an early metal's d and 0.7 for a metal's p."}, "notes": ["Our DFT code projects the states on free atoms' orbitals, made orthogonal by Löwdin's method, and our own script averages over energy, so counts and shares are approximate.", "A shell's centre is the mean energy of the middle 80% of its filled states, over all its element's atoms, and its marks are the means around their 10% and 90% points. Its count includes its share of the bonds, so a formally empty shell has one too.", "Energies are from the Fermi level, and states are counted down to −12 eV, or −17 for Sb 5s and Sb 5p. A shell may have gaps between its marks, so its centre is a mean and needn't be a level. Weight in a distant band can pull a mark far out, and the centre too.", "Densities of states are of both spins, and are converged to about 5%, except beside narrow peaks and in dips. Those at the Fermi level are averaged over about 0.1 eV, so beside a steep edge they take in its tail.", "The rest of the states lies in shells that aren't named, such as most elements' outer s, or in no orbital, as between the atoms. Most metals' empty p shells aren't projected on, so their neighbours' counts and shares take in part of that weight.", "These states are calculated without spin–orbit coupling, which would split Sb 5p."], "values": {"filled_shells": {"Ru 4d": {"electrons_per_atom": 7.6, "centre_eV": -2.08, "lower_mark_eV": -4.7, "upper_mark_eV": -0.4}, "Sb 5s": {"electrons_per_atom": 1.5, "centre_eV": -10.01, "lower_mark_eV": -11.5, "upper_mark_eV": -6.5}, "Sb 5p": {"electrons_per_atom": 3.1, "centre_eV": -3.87, "lower_mark_eV": -6.3, "upper_mark_eV": -1.6}}, "states_at_the_fermi_level_per_eV_per_atom": 0.94, "mean_states_per_eV_per_atom_in_ranges_from_the_fermi_level": {"−1.5 to 0 eV": 1.13, "−0.3 to 0 eV": 1.12, "0 to 0.3 eV": 0.58, "0 to 1.5 eV": 0.35}, "shares_at_the_fermi_level_percent": {"Ru 4d": 78, "Sb 5p": 15, "Sb 5s": 3, "the rest": 4}, "states_at_the_fermi_level_per_eV_per_atom_of_its_element": {"Ru 4d": 1.47, "Sb 5s": 0.052, "Sb 5p": 0.29}}, "structure": {"cell": {"a": 5.885, "b": 3.807, "c": 6.607}, "sites": [["Ru", "4c", 0.0049, 0.25, 0.2077], ["Sb", "4c", 0.2008, 0.25, 0.5818]], "relaxed_in": "r²SCAN", "starting_structure": "a measured one from the Crystallography Open Database"}, "ground_state": {"method": "r²SCAN", "program": "our DFT code", "energy_above_hull_meV_per_atom": 65, "magnetic_order": "none"}, "notes_on_the_results": {"notes": ["Within 1.5 eV of the Fermi level the density of states, per eV and atom and averaged over about 0.1 eV, is highest (1.61) at −0.60 eV. Within 1.5 eV of the Fermi level it is lowest (0.17) at +0.95 eV."]}, "run_times": {"this_property": ["Our DFT code, r²SCAN single point with density of states (8 atoms, 324 k-points, 1,870-point k-mesh for the density of states): 26 s on 16 vCPUs (AMD EPYC)."]}}